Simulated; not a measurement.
{"formula": "Ca3Mg7Pt4", "space_group": "C2/m", "property": "Bader charges", "method": {"name": "r²SCAN, with Bader's analysis of the density", "program": "our DFT code", "known_error": "In our tests on over 100 crystals, our DFT code's and VASP's mean charges of an element differed by 0.01 e in the median, and by about 0.3 e at most, in perchlorates, where our DFT code's match a calculation with all the electrons."}, "notes": ["Sites are numbered by element in the order of the structure's list, and are given only where an element's atoms differ by 0.05 e or more.", "A Bader charge is not an oxidation state: in a salt it's usually smaller, and in an alloy it also counts how the atoms share the space.", "Our own script averages the atoms' charges, and gives any maximum of the density on a bond between two like atoms of a non-metal or metalloid to those atoms.", "Electrons between the atoms, as in an electride, count as an atom's unless the density has a maximum there.", "The values leave out spin–orbit coupling."], "values": {"mean_charges_e": {"Ca": 1.38, "Mg": 1.33, "Pt": -3.36}, "charges_of_unlike_sites_e": {"Ca1": 1.44, "Ca2": 1.34, "Mg1": 1.01, "Mg2": 1.36, "Mg3": 1.46, "Mg4": 1.33, "Pt1": -3.55, "Pt2": -3.16}, "mean_basin_volumes_Å3": {"Ca": 14.7, "Mg": 9.0, "Pt": 47.9}}, "structure": {"cell": {"a": 16.298, "b": 4.309, "c": 10.359, "beta": 124.68}, "sites": [["Ca", "2a", 0, 0, 0], ["Ca", "4i", 0.3057, 0, 0.2904], ["Mg", "2c", 0, 0, 0.5], ["Mg", "4i", 0.1697, 0, 0.4257], ["Mg", "4i", 0.3152, 0, 0.9798], ["Mg", "4i", 0.4893, 0, 0.7178], ["Pt", "4i", 0.1081, 0, 0.8168], ["Pt", "4i", 0.3318, 0, 0.7307]], "relaxed_in": "r²SCAN", "starting_structure": "a calculated one from the Alexandria database"}, "ground_state": {"method": "r²SCAN", "program": "our DFT code", "energy_above_hull_meV_per_atom": 33, "magnetic_order": "none"}, "run_times": {"this_property": ["Our DFT code, r²SCAN single point with Bader charges (14 atoms, 324 k-points): 21 s on 16 vCPUs (AMD EPYC)."]}}